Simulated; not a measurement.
{"formula": "Pb", "space_group": "Fm-3m", "property": "sound speeds, the Debye temperature, and rough estimates of the thermal conductivity", "method": {"name": "Christoffel's equation for sound, starting from the crystal as relaxed in r²SCAN+D4", "program": "dft", "run_in": "r²SCAN+D4", "by_quantity": ["Debye temperature, longitudinal speed of sound, transverse speed of sound: r²SCAN+D4, from the elastic constants"], "in_general": "The elastic constants, from strained cells in the ground state's own method, give the speeds and the Debye temperature. Cahill's model gives the conductivity of a glass, and Slack's formula a rough one for the crystal, with no scattering calculated and the anharmonicity guessed from Poisson's ratio. In our test on 51 measured crystals, with r²SCAN's elastic constants, Slack's was typically off by a factor of 2.6, either way. The ground state's own program gives the stresses. Our own scripts fit the elastic constants to them, and apply the published formulas."}, "values": {"longitudinal_sound_speed_of_a_polycrystal_in_km/s": 2.34, "shear_sound_speed_of_a_polycrystal_in_km/s": 1.01, "Debye_mean_of_the_sound_speeds_in_km/s": 1.12, "highest_sound_speed_in_any_direction_in_km/s": 2.51, "lowest_sound_speed_in_any_direction_in_km/s": 0.7, "acoustic_impedance_of_a_polycrystal_in_MRayl": 26.2, "Debye_temperature_from_the_elastic_constants_in_K": 106, "least_lattice_thermal_conductivity_at_300_K_by_Cahill's_model_in_W/(m_K)": 0.24, "lattice_thermal_conductivity_at_300_K_by_Slack's_formula_in_W/(m_K)": null}, "structure": {"cell": {"a": 4.973}, "sites": [["Pb", "4a", 0, 0, 0]], "relaxed_in": "r²SCAN+D4", "starting_structure": "a measured one from the Crystallography Open Database"}, "notes_on_the_results": {"notes": ["Sound, from the elastic constants by the DFT code's r²SCAN+D4: in a polycrystal 2.34 km/s lengthwise and 1.01 in shear, from a bulk modulus of 46.3 GPa, a shear modulus of 11.4 GPa and a density of 11.19 g/cm³. Its acoustic impedance is 26.2 MRayl.", "The three waves' speeds in km/s are 2.19, 1.28 and 1.28 along a. Over all directions they range from 0.70 to 2.51.", "Debye temperature: 106 K, from a mean speed of 1.12 km/s, which is over the single crystal's directions and weights the slowest waves most.", "Cahill's model gives 0.24 W/(m K) at 300 K for the conductivity that its lattice would have as a glass, which is roughly the least that it could have.", "In r²SCAN+D4 it is a metal, whose electrons carry and scatter heat, so Slack's estimate is left out.", "A scan of these strained cells with the program dftd4 found no sharp step in D4."]}, "run_times": {"this_calculation": ["r²SCAN+D4 relaxation in a fixed cell for the elastic constants, 2 runs (1 atom, 23×23×23 k-mesh, 1 step): 6 s each on 16 vCPUs (AMD EPYC).", "r²SCAN+D4 relaxation in a fixed cell for the elastic constants (1 atom, 23×23×23 k-mesh, 1 step): 4 s on 4 vCPUs (Intel Xeon).", "dftd4, D4 dispersion coefficients under strain (1 atom): 1 s on 4 vCPUs (Intel Xeon).", "Together these used 3.5 vCPU-minutes."]}}